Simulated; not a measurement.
{"formula": "Ac2Cu2O5", "space_group": "C2/m", "property": "band gap", "method": {"name": "HSE06, without phonons or spin–orbit coupling, but for the values that name the coupling", "program": "dft", "known_error": "In our tests on nine magnetic oxides of copper, HSE06's gap was always wider than the measured one, by 1.4 eV on average."}, "notes": ["Whether the gap is direct is judged in the zone of the magnetic cell, which is twice as large as the crystal's primitive cell and folds its bands.", "Excitations within a partly filled d shell can absorb light far below this gap.", "That is with the moments along c, and is only an estimate, since a magnet's band edges may be other states in the two methods.", "The remaining notes are on the crystal's structure and ground state.", "r²SCAN can choose the wrong magnetic order, or give one to a crystal that really has none."], "values": {"band_gap_eV": 2.81, "gap_type": "indirect", "least_direct_gap_eV": 3.1, "band_gap_with_spin_orbit_eV": 2.8, "sizes_of_the_largest_moments_within_atomic_spheres_μB": {"Cu": 0.63}}, "structure": {"cell": {"a": 13.386, "b": 4.141, "c": 5.209, "beta": 107.35}, "sites": [["Cu", "4i", 0.091, 0, 0.7821], ["Ac", "4i", 0.3798, 0, 0.6892], ["O", "2a", 0, 0, 0], ["O", "4i", 0.1814, 0, 0.5727], ["O", "4i", 0.4158, 0, 0.2187]], "relaxed_in": "r²SCAN", "starting_structure": "a calculated one from the Alexandria database"}, "ground_state": {"method": "r²SCAN", "program": "dft", "energy_above_hull_meV_per_atom": 32, "band_gap_eV": 0.93, "band_gap_with_spin_orbit_eV": 0.93, "magnetic_order": "antiferromagnetic"}, "notes_on_the_results": {"notes": ["The gap with spin–orbit coupling is HSE06's, less the 0.01 eV that the coupling takes from the gap in r²SCAN on this structure."]}, "run_times": {"this_property": ["HSE06 single point with band energies (18 atoms, 24 k-points, bands at 6 k-points, spin-polarised): 42 s on 32 vCPUs (Intel Xeon)."]}}